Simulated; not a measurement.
{"material": "amorphous Hf₆₀La₄₀ oxynitride with 13% N", "family": "amorphous high-κ oxides", "design": {"base": "Hf", "second": "La", "second_percent": 40, "third": null, "third_percent": 0, "fourth": null, "fourth_percent": 0, "nitrogen": 13}, "nominal_atomic_percent": {"Hf": 22.3, "La": 14.87, "N": 8.17, "O": 54.66}, "method": "The learned potential PET-MAD-S 1.6 cooled 6 melts of about 99 atoms (starting temperature 4400 to 4500 K) at 96 to 99 K/ps, with its pressure corrected to DFT's, to 45% of their starting temperature, and then to 300 K in a few ps. r²SCAN+rVV10 then relaxed each glass's atoms and volume at 0 K. Springs kept the hot anions from pairing. So fast a quench leaves more disorder than a real glass has, and the composition may really crystallise or unmix. VASP then calculated the cells in r²SCAN+rVV10 at one k-point, without spin. A cell counts as relaxed if no force is over 0.15 eV/Å. A learned potential proposes how the ions follow a strain or a field, and directions in which it slides are pinned. That can leave one cell's modulus a fifth too high. The moduli are Voigt's averages, an upper bound. Neighbours are counted within 1.32 times the cation's usual distance to its three nearest anions, and their means are over the cations. The mean bond length averages each kind of bond's median. The formation energy is from the elements' crystals and molecules, whose runs had their own cutoff and k-meshes, with no correction. The electrons' responses are plain r²SCAN's. The spectrum is of independent electrons on a finer mesh, with the empty bands raised by HSE06's shift. Tauc's line is fitted where α is 30,000 to 200,000 per cm, and no gap is given where it ends well below the cells' lowest transitions. The index is at 633 nm, from ε∞ in a finite field, with that spectrum's dispersion.", "check_against_measurements": {"summary": "Against measurements on dense films and bulk glasses of oxides and oxynitrides, this method's mean error, and its root-mean-square error in a change, were: density 1% low and 5% (45 cases); Young's modulus 18% low and 21% (29 cases); index 1% high and 3% (34 cases); dielectric constant κ 3% low and 37% (76 cases); Tauc gap 13% low and 23% (31 cases, and 1 with no value). Over amorphous materials of all sorts, they were 1% high and 2% for 50 bond lengths, and 1% high and 13% for 53 coordination numbers. No formation energy or thermal conductivity was compared.", "properties": {"density": {"bar": "met", "least_change_taken_as_resolved": "12%"}, "Young's modulus": {"bar": "missed, with an error in a change of 21% (23% among films), against a bar of 11% and 64% for predicting no change", "least_change_taken_as_resolved": "26%"}, "refractive index": {"bar": "missed, with an error in a change of 4.1% among films, against a bar of 3.5% and 19% for predicting no change", "least_change_taken_as_resolved": "7%"}, "dielectric constant κ": {"bar": "missed, with an error in a change of 37% (45% among films), against a bar of 15% and 90% for predicting no change", "least_change_taken_as_resolved": "57%"}, "Tauc gap": {"bar": "missed, with an error in a change of 23%, against a bar of 9% and 39% for predicting no change", "least_change_taken_as_resolved": "26%"}, "mean bond length": {"bar": "missed, with an error in a change of 2.7% among films, against a bar of 2% and 22% for predicting no change", "least_change_taken_as_resolved": "4%"}, "mean coordination number": {"bar": "missed, with an error in a change of 13% (15% among films), against a bar of 10% and 69% for predicting no change", "least_change_taken_as_resolved": "17%"}}}, "known_limit": "In the comparison with measurements, five of nine films with much La or Zr had a calculated κ of 1.6 to 1.8 times the measured one, though two of LaLuO₃ had a third too little. So a rise in κ that comes from adding either may not be real.", "density_g_per_cm3": {"mean": 8.178, "standard_error": 0.08, "cells": 6}, "youngs_modulus_gpa": {"mean": 116.617, "standard_error": 5.584, "cells": 6}, "refractive_index": {"mean": 2.167, "standard_error": 0.012, "cells": 4}, "static_dielectric_constant": {"mean": 22.572, "standard_error": 0.454, "cells": 4}, "tauc_gap_ev": {"mean": 4.211, "standard_error": 0.116, "cells": 4}, "mean_coordination": {"mean": 6.4, "standard_error": 0.06, "cells": 6}, "mean_bond_length_angstrom": {"mean": 2.278, "standard_error": 0.002, "cells": 6}, "formation_energy_ev_per_atom": {"mean": -3.47, "standard_error": 0.006, "cells": 6}, "reuss_lower_bound_on_youngs_modulus_gpa": 107.061, "neighbours": {"Hf": {"N": {"number": 1.061, "median_distance_angstrom": 2.115}, "O": {"number": 4.879, "median_distance_angstrom": 2.099}}, "La": {"N": {"number": 0.648, "median_distance_angstrom": 2.612}, "O": {"number": 6.443, "median_distance_angstrom": 2.487}}, "N": {"Hf": {"number": 2.917, "median_distance_angstrom": 2.115}, "La": {"number": 1.188, "median_distance_angstrom": 2.612}}, "O": {"Hf": {"number": 1.988, "median_distance_angstrom": 2.099}, "La": {"number": 1.75, "median_distance_angstrom": 2.487}}}, "spectrum": {"note": "Near and below the gap it includes the defect states that so fast a quench leaves.", "photon_energy_ev": [3.2, 3.7, 4.2, 4.7, 5.2, 5.7, 6.2, 6.7, 7.2], "epsilon_2": [0.0, 0.0, 0.043, 0.34, 1.14, 2.016, 2.824, 3.882, 4.901]}, "notes_on_the_results": {"remarks": ["HSE06's highest filled and lowest empty levels at Γ, which may be a defect's, lie 3.99, 4.50, 4.09, 3.97 eV apart in the cells. It puts the six levels on each side of the gap 0.94 eV further apart, on average, than r²SCAN does.", "Tauc's line is fitted to the cells' mean r²SCAN spectrum of independent electrons, raised by that much, where α is 30,000 to 200,000 cm⁻¹. α first reaches 10,000 cm⁻¹ at 4.40 eV and 100,000 cm⁻¹ at 5.15 eV.", "The cells' own indices are 2.170, 2.145, 2.199, 2.154, and those cells' mean density is 8.167 g/cm³."]}, "run_times": ["melt and quench on the learned potential PET-MAD-S 1.6 (with VASP's single points, to correct its pressure), 6 runs (97 to 102 atoms): 7,153 to 8,413 s each on 4 vCPUs (AMD EPYC).", "r²SCAN+rVV10 relaxation in VASP, 6 runs (97 to 102 atoms): 671 to 6,062 s each on 16 vCPUs (AMD EPYC, Intel Xeon).", "r²SCAN response to a field in VASP, 4 runs (97 to 102 atoms): 1,719 to 3,729 s each on 16 vCPUs (AMD EPYC, Intel Xeon).", "r²SCAN+rVV10 force constants in VASP, 4 runs (97 to 102 atoms): 971 to 2,112 s each on 16 vCPUs (AMD EPYC).", "r²SCAN+rVV10 elastic constants in VASP, 6 runs (97 to 102 atoms): 1,459 to 4,939 s each on 16 vCPUs (AMD EPYC).", "HSE06 levels in VASP, 4 runs (97 to 102 atoms): 407 to 566 s each on 16 vCPUs (AMD EPYC, Intel Xeon).", "r²SCAN optical spectrum in VASP, 4 runs (97 to 102 atoms): 1,508 to 2,242 s each on 16 vCPUs (AMD EPYC)."]}